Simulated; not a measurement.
{"material": "amorphous InGaZnO₄", "defect": "Sr in place of In", "method": "These results are calculated by density functional theory, in the hybrid HSE06 unless a key names another functional. The film is modelled by 6 periodic cells, with no surface, which were chosen from 8 for a low energy and a wide gap. First the learned potential PET-MAD-S 1.6 quenched them from the melt at about 60 K/ps, with springs to keep hot anions from pairing. r²SCAN then aged each by keeping whichever of over 100 local disturbances lowered it, and r²SCAN+rVV10 relaxed it to zero stress. Plain r²SCAN then relaxed its atoms once more. Each site is a random In atom of a cell. The film only relaxes about the defect, and isn't melted or annealed with it, so an impurity that was there during growth may be bonded otherwise. Our plane-wave PAW DFT code relaxed each charge at fixed volume and spin, first in r²SCAN (500 eV) from distorted starts and from the neighbouring charges' structures, and then in HSE06 (450 eV) from the best of those, at the k-point (¼, ¼, ¼), with Γ too for the band edges. Spin–orbit coupling and zero-point motion are left out. Charged cells have Kumagai and Oba's correction, and vertical levels that of Gake et al., both in our own code, with the film's dielectric constants from perturbation theory in r²SCAN, at Γ in one to three of its cells.", "known_error": "In our tests, mostly on vacancies, H and main-group guests in oxides and nitrides, a site's thermodynamic level in HSE06 moved by 0.05 eV in VASP at the same structures (root mean square), by 0.2 in a cell four times as large, and by 0.2 with 60% more starts, which moved a mean of six sites by 0.1. Most hardly moved, and a few by 1 eV or more. Those starts moved HSE06's vertical levels by 0.4 eV, and formation energies in both HSE06 and r²SCAN by 0.2, apart from two sites in Si₃N₄. Where we compared them, HSE06's gaps of such cells lay from about 1.5 eV under measured ones (SiO₂ and AlN) to about 1 over (Nb₂O₅), so whether a level near an edge is in a real film's gap isn't settled.", "check_against_measurements": "In HSE06, eleven vertical levels in amorphous oxides were 0.9 eV from measured absorption, photoemission and detrapping energies (root mean square), which misses our bar of 0.6, though an absorption also has the attraction that these leave out. The error in a change was 1.2 eV, against 2.1 for predicting none. HSE06's thermodynamic levels in two silicate glasses failed against redox potentials in melts: under 80% of pairs were in order, and changes were worse than predicting none. A melt compensates each charge and these cells don't, and the errors follow the defect's charge, by about 1 eV for each unit.", "definitions": "A level is the Fermi level at which two relaxed charges are equal in energy, whatever barrier lies between them. A vertical level keeps the atoms of its first charge, and has no attraction between electron and hole. Each method's edges are its own highest filled and lowest empty levels of the same cell with nothing added. They can be tail states, and they and the film's own traps can lie on the miscoordinated atoms that a fast quench leaves. U is the level at which a charge gains an electron less that at which it loses one. It is given only at sites where every carrier is on or beside the defect, and the spin on the Sr changes in both steps with no bond between anions made or broken, so its mean needn't be the difference of the mean levels. A carrier counts as spread if under about half of it lies in a sphere of 15 atoms' volume. So small a cell can't hold a shallow, hydrogen-like state. A state with no unpaired electron is spin-restricted. Each method has its own state of each charge, which is the lowest that it found, except that one with a spread carrier has to be 0.7 eV lower to count, and one with a carrier trapped elsewhere 0.5 eV. Charges that weren't tried can be lower, as the film itself can trap further carriers. A bond is any contact within 0.45 Å of the covalent radii's sum that no third atom bridges at over 80°. Formation energies have the Fermi level at the method's own valence edge, and exchange atoms with fcc Sr and tetragonal In. They leave out what the glass itself gained, where undoing the defect shows a gain. If the Sr held all the change, its formal valence would be the charge plus 3. An atom's spin or share is that in its Voronoi cell.", "charges_tried": ["0", "−1"], "site": "1 of 6", "place_angstrom": [7.82, 9.44, 8.82], "bonds_of_the_In_that_was_there_in_r2scan": "O at 2.09, O at 2.10, O at 2.10, O at 2.13, O at 2.19 Å", "the_host_cells_atoms_by_number_of_bonds_in_r2scan": {"Ga": {"4": 6, "5": 8, "6": 1}, "In": {"5": 6, "6": 9}, "O": {"2": 1, "3": 20, "4": 38, "5": 1}, "Zn": {"4": 11, "5": 3, "6": 1}}, "structure_before_relaxing_made_from_the_r2scan_host": {"lattice_angstrom": [[10.942, -0.154, -0.306], [-0.154, 10.827, 0.158], [-0.302, 0.157, 10.75]], "positions_angstrom": {"Ga1": [3.92, 10.62, 8.98], "Ga2": [4.67, 2.75, 1.48], "Ga3": [8.18, 0.43, 5.32], "Ga4": [5.01, 9.77, 6.33], "Ga5": [0.41, 10.18, 9.8], "Ga6": [4.98, 7.7, 8.51], "Ga7": [7.88, 6.59, 10.1], "Ga8": [2.89, 10.76, 1.01], "Ga9": [5.82, 5.01, 3.67], "Ga10": [0.45, 5.38, 10.34], "Ga11": [8.26, 3.6, 6.56], "Ga12": [8.92, 6.56, 2.73], "Ga13": [6.26, 7.88, 3.9], "Ga14": [7.44, 6.81, 6.64], "Ga15": [8.37, 9.06, 1.46], "In16": [-0.2, 1.94, 5.29], "In17": [5.55, 2.37, 5.08], "In18": [5.66, 10.84, 2.97], "In19": [5.35, 5.43, 0.11], "In20": [1.69, 7.91, 7.05], "In21": [1.86, 0.28, 6.72], "In22": [2.35, 1.67, 3.27], "In23": [3.07, 6.03, 2.58], "In24": [0.12, 4.09, 2.6], "In25": [2.75, 7.51, -0.29], "In26": [2.45, 4.02, 5.53], "In27": [0.57, 8.9, 2.4], "In28": [8.68, 3.73, 10.2], "In29": [10.15, 1.23, 0.97], "O30": [9.84, 9.07, 9.24], "O31": [10.08, 5.34, 3.38], "O32": [4.79, 6.64, 4.02], "O33": [7.09, 9.92, 10.76], "O34": [3.82, 6.34, 9.24], "O35": [3.52, 3.52, 7.54], "O36": [9.29, 3.31, 8.1], "O37": [1.39, 9.42, 11.23], "O38": [9.79, 8.13, 3.26], "O39": [4.58, 4.26, 5.17], "O40": [9.6, 5.67, 9.81], "O41": [1.33, 4.12, 9.21], "O42": [6.87, 3.57, 4.03], "O43": [8.33, 0.29, 7.45], "O44": [0.33, 1.56, 7.42], "O45": [2.93, 1.9, 1.26], "O46": [1.66, 6.07, 0.93], "O47": [4.3, 7.04, 1.15], "O48": [4.81, 9.42, 4.46], "O49": [6.53, 3.07, 7.01], "O50": [3.78, 11.0, 7.17], "O51": [2.11, 4.25, 3.4], "O52": [8.77, 2.26, 5.42], "O53": [2.21, -0.34, 2.62], "O54": [9.93, 10.03, 1.48], "O55": [2.04, 1.89, 5.3], "O56": [8.43, 5.36, 6.09], "O57": [6.29, 0.52, 5.81], "O58": [7.02, 4.96, 10.36], "O59": [2.82, 0.84, 9.75], "O60": [5.72, 6.28, 7.21], "O61": [6.14, 7.41, 10.08], "O62": [4.22, 3.69, 10.53], "O63": [6.76, 8.94, 2.45], "O64": [2.45, 5.96, 6.43], "O65": [1.06, 6.87, 9.0], "O66": [7.18, 8.17, 5.47], "O67": [4.83, 4.52, 2.15], "O68": [5.95, 9.24, 7.88], "O69": [6.26, 1.79, 1.43], "O70": [7.18, 6.3, 3.23], "O71": [4.48, 1.68, 3.42], "O72": [1.47, 9.47, 5.53], "O73": [0.13, 1.08, 10.25], "O74": [8.47, 7.42, 11.72], "O75": [7.66, 0.65, 3.5], "O76": [-0.36, 7.47, 6.56], "O77": [9.75, 10.63, 5.23], "O78": [3.97, 8.96, 9.68], "O79": [1.44, 9.65, 8.36], "O80": [11.18, 1.84, 2.84], "O81": [5.44, 1.08, 9.13], "O82": [4.58, 10.18, 1.33], "O83": [0.31, 4.06, 5.92], "O84": [2.0, 7.68, 3.3], "O85": [8.15, 7.33, 8.29], "O86": [9.11, 3.06, 1.6], "O87": [3.84, 8.24, 6.88], "O88": [8.72, 1.49, -0.64], "O89": [0.32, 3.55, 0.58], "Zn90": [0.23, 3.51, 7.78], "Zn91": [1.79, 2.4, -0.31], "Zn92": [9.68, 1.3, 8.42], "Zn93": [5.19, 4.44, 7.19], "Zn94": [7.72, 2.47, 2.73], "Zn95": [6.65, 0.99, 10.67], "Zn96": [2.66, 5.19, 8.29], "Zn97": [6.65, 1.21, 7.69], "Zn98": [10.31, 8.85, 5.02], "Zn99": [5.57, 8.6, 0.63], "Zn100": [10.29, 5.62, 5.32], "Zn101": [4.0, 2.49, 9.1], "Zn102": [2.89, 9.17, 4.14], "Zn103": [4.2, 6.64, 5.83], "Zn104": [10.15, 7.34, 8.29], "Sr105": [7.82, 9.44, 8.82]}}, "gap_in_hse06_ev": 2.77, "gap_in_r2scan_ev": 1.57, "levels": [{"charges": "0/−1", "above_valence_edge_in_hse06_ev": 1.16, "below_conduction_edge_in_hse06_ev": 1.61, "above_valence_edge_in_r2scan_ev": 0.41, "notes_on_hse06": ["Here the spin changes on the atoms beside the Sr, and hardly on the Sr itself."]}], "vertical_levels": [{"from_charge": "0", "to_charge": "−1", "above_valence_edge_in_hse06_ev": 2.54, "below_conduction_edge_in_hse06_ev": 0.23}, {"from_charge": "−1", "to_charge": "0", "above_valence_edge_in_hse06_ev": 0.18, "below_conduction_edge_in_hse06_ev": 2.59}], "states_in_hse06": [{"charge": "0", "unpaired_electrons": 1, "carriers": "on or beside the defect", "lowest_of_the_charges_tried_at_fermi_levels": "below 1.16 eV", "formation_energy_in_r2scan_ev": -0.57, "bonds_of_the_added_Sr": "O at 2.31, O at 2.38, O at 2.47, O at 2.48, O at 2.49, O at 2.71 Å", "atoms_with_most_spin": [{"atom": "O33", "spin": 0.81, "from_the_added_atom_angstrom": 2.5, "bonds": "Zn at 1.99, Ga at 2.01, Sr at 2.48 Å"}], "other_minima": [{"uncorrected_energy_over_this_in_hse06_ev": 0.24, "unpaired_electrons": 1}, {"uncorrected_energy_over_this_in_hse06_ev": 0.35, "unpaired_electrons": 1}], "unpaired_electrons_tried_in_either_method": [1], "starts": {"HSE06": 4, "r²SCAN": 13}, "largest_force_ev_per_angstrom": 0.036, "relaxed_positions_of_atoms_that_moved_over_0.15_angstrom": {"Ga1": [3.79, 10.54, 8.92], "Ga5": [0.62, 10.29, 9.71], "Ga12": [8.82, 6.67, 2.58], "Ga15": [8.44, 9.75, 2.52], "In27": [0.5, 8.96, 2.26], "In28": [8.55, 3.65, 10.1], "In29": [10.27, 1.37, 0.88], "O30": [10.1, 9.24, 8.96], "O31": [10.04, 5.51, 3.32], "O33": [7.2, 10.29, 11.54], "O38": [9.54, 8.33, 3.27], "O40": [9.59, 5.43, 9.81], "O52": [8.75, 2.27, 5.26], "O54": [10.02, 10.25, 1.63], "O57": [6.32, 0.47, 5.6], "O61": [6.21, 7.51, 10.17], "O63": [6.69, 8.9, 2.57], "O69": [6.22, 1.83, 1.58], "O74": [8.69, 7.35, 11.6], "O75": [7.84, 0.38, 3.35], "O79": [1.79, 9.76, 8.35], "O84": [1.86, 7.73, 3.21], "O85": [8.25, 7.22, 8.34], "O89": [0.44, 3.48, 0.69], "Zn92": [9.71, 1.18, 8.31], "Zn95": [6.51, 1.15, 10.74], "Zn97": [6.58, 1.05, 7.63], "Zn99": [5.55, 8.52, 0.82], "Sr105": [7.82, 9.48, 9.27]}}, {"charge": "−1", "unpaired_electrons": 0, "lowest_of_the_charges_tried_at_fermi_levels": "above 1.16 eV", "formation_energy_in_r2scan_ev": -0.16, "correction_included_in_hse06_ev": 0.15, "bonds_of_the_added_Sr": "O at 2.31, O at 2.37, O at 2.40, O at 2.49, O at 2.51, O at 2.74 Å", "unpaired_electrons_tried_in_either_method": [0], "starts": {"HSE06": 1, "r²SCAN": 7}, "largest_force_ev_per_angstrom": 0.027, "relaxed_positions_of_atoms_that_moved_over_0.15_angstrom": {"Ga5": [0.62, 10.28, 9.71], "Ga12": [8.82, 6.66, 2.6], "Ga13": [6.23, 7.7, 4.02], "Ga14": [7.46, 6.73, 6.76], "Ga15": [8.31, 9.7, 2.28], "In18": [5.58, 10.77, 3.13], "In27": [0.46, 8.96, 2.27], "In28": [8.55, 3.65, 10.11], "In29": [10.27, 1.36, 0.88], "O30": [10.11, 9.23, 8.93], "O31": [10.06, 5.51, 3.32], "O33": [7.03, 10.11, 11.41], "O38": [9.52, 8.33, 3.22], "O40": [9.6, 5.43, 9.84], "O42": [6.78, 3.43, 4.0], "O48": [4.65, 9.36, 4.54], "O52": [8.75, 2.25, 5.24], "O54": [9.97, 10.23, 1.56], "O57": [6.33, 0.43, 5.59], "O63": [6.63, 8.84, 2.71], "O66": [7.15, 8.04, 5.55], "O71": [4.42, 1.55, 3.55], "O74": [8.64, 7.33, 11.61], "O75": [7.84, 0.36, 3.29], "O79": [1.81, 9.77, 8.37], "O82": [4.53, 10.13, 1.48], "O84": [1.84, 7.74, 3.21], "O85": [8.27, 7.18, 8.36], "O89": [0.47, 3.48, 0.7], "Zn97": [6.59, 1.02, 7.64], "Zn99": [5.7, 8.64, 0.8], "Sr105": [7.84, 9.47, 9.28]}}]}